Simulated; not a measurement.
{"formula": "Sr2SiSe2S2", "space_group": "P2_1/m", "property": "relaxed structure and formation energy", "method": {"name": "r²SCAN+rVV10", "program": "dft", "known_error": "On compounds with a large volume per atom in our tests, it missed measured formation enthalpies by 0.06 eV per atom and volumes by 1.7% on average. Its competing phases and elements may have used any of our builds. Put on one zero, their energies agreed within 0.13 meV per atom in nine of ten, but about one magnetic run in fifty ended in another state."}, "notes": ["A learned potential took the relaxation's first steps, and DFT finished it. No distortion of lower symmetry was looked for, except any that an order of spins or orbitals brings, so the crystal may be unstable against one.", "The hull is built from a list of measured and predicted phases of these elements, in the same method. Most of those were relaxed by a learned potential and then loosely by DFT, which in a few left the potential's cell as it was.", "A label such as Sr1 counts that element's sites, in the structure's order.", "Our list of phases has no other structure of this formula, so none was compared.", "The gap in r²SCAN+rVV10 is typically 20 to 30% too narrow, by our tests."], "values": {"formation_energy_eV_per_atom": -1.746, "energy_above_hull_meV_per_atom": 0, "cohesive_energy_eV_per_atom": 4.64, "band_gap_eV": 2.7, "gap_is_direct": false, "least_direct_gap_eV": 3.01, "density_g_per_cm3": 3.95, "volume_Å3_per_atom": 25.55, "magnetic_order": "none", "dimensions_of_bonding": 3, "is_polar": false, "nearest_neighbours_Å": {"Si–S": 2.12, "Si–Se": 2.26, "Sr–S": 3.03}, "neighbours": {"Sr1": "4 S (2 at 3.03 and 2 at 3.13 Å) and 4 Se (1 at 3.10, 1 at 3.17 and 2 at 3.50 Å) [1 more Se at 3.91 Å]", "Sr2": "4 S (2 at 3.03 and 2 at 3.10 Å) and 4 Se (1 at 3.13, 1 at 3.23 and 2 at 3.48 Å)", "Si": "2 S at 2.12 Å and 2 Se at 2.26 and 2.27 Å [SiS₂Se₂ tetrahedron, angles 103 to 118°]", "Se1": "1 Si at 2.27 Å and 4 Sr (1 at 3.10, 1 at 3.13 and 2 at 3.48 Å)", "Se2": "1 Si at 2.26 Å and 4 Sr (1 at 3.17, 1 at 3.23 and 2 at 3.50 Å)", "S": "1 Si at 2.12 Å and 4 Sr (2 at 3.03, 1 at 3.10 and 1 at 3.13 Å)"}, "shortest_distances_of_other_pairs_Å": {"Sr–Si": 3.54}, "lowest_mixture_of_other_formulas": [{"formula": "Sr2SiS4", "space_group": "P2_1/m", "share_of_atoms": 0.5, "formation_energy_eV_per_atom": -1.84, "structure_is_from": "the Materials Project"}, {"formula": "Sr2SiSe4", "space_group": "P2_1", "share_of_atoms": 0.5, "formation_energy_eV_per_atom": -1.618, "structure_is_from": "our own calculations"}], "energy_above_that_mixture_meV_per_atom": -17}, "structure": {"cell": {"a": 6.773, "b": 6.647, "c": 8.355, "beta": 108.03}, "sites": [["Sr", "2e", 0.219, 0.25, 0.0514], ["Sr", "2e", 0.2517, 0.25, 0.5631], ["Si", "2e", 0.7838, 0.25, 0.2013], ["Se", "2e", 0.591, 0.25, 0.3802], ["Se", "2e", 0.6127, 0.25, 0.9221], ["S", "4f", 0.0112, 0.5011, 0.7425]], "relaxed_in": "r²SCAN+rVV10", "before_relaxation": {"source": "a guess, made by putting other elements into another crystal's structure, and relaxing or resizing it with learned potentials", "space_group": "P2_1/m", "cell": {"a": 6.824, "b": 6.692, "c": 8.349, "beta": 107.74}, "sites": [["Sr", "2e", 0.2189, 0.25, 0.0511], ["Sr", "2e", 0.2488, 0.25, 0.5622], ["Si", "2e", 0.7815, 0.25, 0.2008], ["Se", "2e", 0.5883, 0.25, 0.38], ["Se", "2e", 0.613, 0.25, 0.9214], ["S", "4f", 0.0143, 0.5027, 0.7434]]}}, "notes_on_the_results": {"notes": ["Through its 4 Se and 4 S, Sr1 shares faces with 2 Sr, edges with 6 Sr and 4 Si, and corners with 6 Sr. Through its 4 Se and 4 S, Sr2 shares faces with 2 Sr, edges with 6 Sr and 3 Si, and corners with 6 Sr and 2 Si. Through its 2 Se and 2 S, Si shares edges with 7 Sr, and corners with 2 Sr.", "The formation energy is relative to fcc Sr (ferromagnetic in r²SCAN+rVV10, unlike the real metal; the moments lower that metal by about 8 meV per Sr atom), diamond Si, trigonal Se and orthorhombic S₈.", "The relaxed crystal is itself among the listed phases, one built by analogy with a form of Ba₂SiSe₂S₂.", "No moments survive from a start with parallel spins.", "The band gap is indirect, from Γ to the zone-boundary point k = (0.5, 0, 0). The least direct gap lies at a point near k = (0.24, 0, 0.01). Here k is in the reciprocal axes of the conventional cell."]}, "run_times": {"relaxation_and_ground_state": ["The learned potential PET-MAD, first guess at the structure, which DFT may not use (14 atoms): 9 s on 4 vCPUs (Intel Xeon).", "r²SCAN+rVV10 single point (14 atoms, 24 k-points, spin-polarised): 19 s on 4 vCPUs (AMD EPYC).", "r²SCAN+rVV10 single point (14 atoms, 120 k-points): 9 s on 16 vCPUs (AMD EPYC).", "r²SCAN+rVV10 relaxation (14 atoms, 24 k-points, 7 steps): 10 s on 16 vCPUs (AMD EPYC).", "r²SCAN+rVV10 single point with band energies, 2 runs (14 atoms, 24 k-points): 6 s (bands at 23 k-points) and 13 s (bands at 76 k-points) on 16 vCPUs (AMD EPYC).", "Together these used 12 vCPU-minutes."]}}